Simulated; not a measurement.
{"formula": "CaGa", "space_group": "Cmcm", "property": "relaxed structure and formation energy", "method": {"name": "r²SCAN", "program": "dft", "known_error": "On alloys and other crystals with few anions or none in our tests, it missed measured formation enthalpies by 0.05 eV per atom and volumes by 1.5% on average."}, "notes": ["A learned potential took the relaxation's first steps, and DFT finished it. No distortion of lower symmetry was looked for, except any that an order of spins or orbitals brings, so the crystal may be unstable against one.", "The hull is built from a list of measured and predicted phases of these elements, in the same method. Most of those were relaxed by a learned potential and then loosely by DFT, which in a few left the potential's cell as it was.", "The states at the Fermi level are averaged over about 0.1 eV.", "The formation energy is relative to fcc Ca and α-Ga."], "structure": {"cell": {"a": 4.11, "b": 11.474, "c": 4.366}, "sites": [["Ca", "4c", 0, 0.1455, 0.25], ["Ga", "4c", 0, 0.4335, 0.25]], "relaxed_in": "r²SCAN", "before_relaxation": {"source": "a calculated one from the Materials Project", "space_group": "Cmcm", "cell": {"a": 4.25, "b": 11.333, "c": 4.328}, "sites": [["Ca", "4c", 0, 0.1443, 0.25], ["Ga", "4c", 0, 0.435, 0.25]]}}, "values": {"formation_energy_eV_per_atom": -0.536, "energy_above_hull_meV_per_atom": 0, "cohesive_energy_eV_per_atom": 3.0, "band_gap_eV": 0.0, "states_at_fermi_level_per_eV_per_atom": 0.44, "unenhanced_sommerfeld_coefficient_mJ_per_K2_per_mol_of_atoms": 1.05, "density_g_per_cm3": 3.54, "volume_Å3_per_atom": 25.73, "magnetic_order": "none", "dimensions_of_bonding": 3, "is_polar": false, "nearest_neighbours_Å": {"Ga–Ga": 2.66, "Ca–Ga": 3.13}, "neighbours": {"Ca": "7 Ga (4 at 3.13, 2 at 3.18 and 1 at 3.30 Å) and 4 Ca at 3.84 Å", "Ga": "2 Ga at 2.66 Å (110° apart) and 7 Ca (4 at 3.13, 2 at 3.18 and 1 at 3.30 Å)"}, "lowest_mixture_of_other_formulas": [{"formula": "Ca8Ga7", "space_group": "P2_13", "share_of_atoms": 0.789, "formation_energy_eV_per_atom": -0.519, "structure_is_by_analogy": true}, {"formula": "Ca3Ga5", "space_group": "Cmcm", "share_of_atoms": 0.21, "formation_energy_eV_per_atom": -0.588, "structure_is_from": "the Materials Project"}], "energy_above_that_mixture_meV_per_atom": -3}, "notes_on_the_results": {"notes": ["Learned potentials relaxed some other structures of this formula and put them higher, and DFT didn't calculate them, so one may still be lower. The nearest are in space groups P-1, I4/mmm and I4_1/a, and are estimated to lie about 20, 30 and 30 meV per atom higher.", "The relaxed crystal is itself among the listed phases, one from the Materials Project, and the Materials Project or the COD lists a sample in its space group.", "No lower state came from starting with parallel or opposed spins."]}, "run_times": {"relaxation_and_ground_state": ["r²SCAN single point, 9 runs: from 2 s (4 atoms, 288 k-points, light settings) to 22 s (8 atoms, 144 k-points, spin-polarised, light settings) on 4 vCPUs (AMD EPYC), summing to 1.8 min.", "r²SCAN relaxation (4 atoms, 420 k-points, 10 steps): 29 s on 4 vCPUs (AMD EPYC).", "r²SCAN relaxation (4 atoms, 2,112 k-points, 12 steps): 45 s on 16 vCPUs (AMD EPYC).", "r²SCAN single point with band energies (4 atoms, 480 k-points, bands at 351 k-points): 32 s on 4 vCPUs (AMD EPYC).", "Together these used 23 vCPU-minutes."]}}